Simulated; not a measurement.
{"formula": "GaAlAs2", "space_group": "P-4m2", "property": "a dopant's or impurity's charge states, levels and formation energy", "of": {"defect": "Si on Al's site"}, "series": ["Guests on Al's site in GaAlAs2 (P-4m2)", "Si on Al's site in different crystals"], "results": {"r²SCAN": {"method": {"name": "r²SCAN supercell at one k-point, searched from several starting structures in PBEsol, corrected for its size, and set against HSE06's band edges, with the energies of the states that are stable or nearly so from a larger supercell of 96 atoms at four k-points", "program": "VASP 6.6.1 for the supercells and the alignment of the band edges, and our DFT code for the host's permittivities, gap in HSE06 and competing phases, with our own scripts for the search, the relaxations and the size correction", "known_error": "As it's run here, 16 levels of single donors were 0.12 eV from measured ones on average, or 39% of their mean depth. It gave no value for 4 more, which may be the harder ones. The tests of the method as it's run here weren't blind: the calculation, and our rules for which values count, were refined after results on those cases had been seen, though nothing was fitted to them. With earlier builds and no larger supercell, a blind test missed our pass mark on 20 donors, whose depths were 0.15 eV from measured ones on average (75% of the mean depth). Formation energies were checked only for 8 interstitial 3d metals in Si, and were 0.43 eV (16%) from measured ones on average, and mostly too low.", "formation_energies": "They are VASP's, all lowered by 0.01 eV, which is our DFT code's difference from it on single points at a charge of +1, each with its own elements. That is because VASP's PAW files here are lighter."}, "values": {"host_band_gap_in_HSE06_eV": 1.85, "stable_charges": [1, 0], "transition_levels": [{"charges": "+1/0", "rests_on": "a hydrogen-like model with r²SCAN's band mass", "above_valence_band_eV": 1.83, "below_conduction_band_eV": 0.02, "kind": "shallow donor"}], "formation_energy_with_fermi_level_at_valence_band_top_eV": {"+1": -0.59, "0": 1.24, "-1": 3.39}, "formation_energy_with_fermi_level_in_mid_gap_eV": 0.33, "growth_for_these_energies": {"favours_the_defect": "most", "chemical_potentials_from_elements_at_0_K_eV": {"Si": 0.0, "Al": -1.0}, "in_equilibrium_with": ["solid SiAs (structure by analogy)", "solid AlAs from the Materials Project"]}}, "bader_charges": {"method": "Bader's partition of r²SCAN's density in our DFT code, on VASP's structures and spins, in units of e. They are usually much smaller than formal charges.", "by_the_cell's_charge": {"+1": {"guest": 1.23, "atom_that_it_replaces": 2.11, "nearest_neighbours": [{"element": "As", "count": 4, "mean_charge": -1.12, "in_the_perfect_crystal": -1.45}]}}}, "second_code": {"method": "Our DFT code repeated the stable states in r²SCAN as single points on VASP's structures and spins, with its own PAW files and its own energies of the elements. It then searched each for a lower electronic state, with the spin free and the atoms held. The structures, the band edges, any change in a larger supercell and any hydrogen-like estimate are taken from the first calculation, so those aren't checked.", "formation_energy_from_the_elements_in_mid_gap": {"VASP_eV": 1.35, "dft_eV": 1.34, "difference_as_percent": -0.6}, "search_by_charge": {"+1": "It found no state more than 0.05 eV lower."}}}, "HSE06": {"method": {"name": "HSE06 supercell at one k-point, with the atoms relaxed from where r²SCAN left them after a search in PBEsol, and corrected for its size, with r²SCAN's changes of energy in a larger supercell of 96 atoms at four k-points", "program": "Our DFT code, after the semilocal runs in VASP 6.6.1, with our own scripts for the search, the relaxations and the size correction", "known_error": "As it's run here, 19 levels of single donors were 0.10 eV from measured ones on average, or 32% of their mean depth. It gave no value for 1 more, which may be the harder ones. The tests of the method as it's run here weren't blind: the calculation, and our rules for which values count, were refined after results on those cases had been seen, though nothing was fitted to them. With an earlier build of VASP, no larger supercell and the atoms held, a blind test missed our pass mark on 20 donors, whose depths were 0.13 eV from measured ones on average (59% of the mean depth)."}, "values": {"host_band_gap_eV": 1.85, "stable_charges": [1, 0], "transition_levels": [{"charges": "+1/0", "rests_on": "a hydrogen-like model with r²SCAN's band mass", "above_valence_band_eV": 1.83, "below_conduction_band_eV": 0.02, "kind": "shallow donor"}]}}, "DD-RSH-CAM": {"method": {"name": "DD-RSH-CAM supercell at one k-point, with the atoms relaxed from where r²SCAN left them after a search in PBEsol, and corrected for its size, with r²SCAN's changes of energy in a larger supercell of 96 atoms at four k-points", "program": "Our DFT code, after the semilocal runs in VASP 6.6.1, with our own scripts for the search, the relaxations and the size correction", "known_error": "As it's run here, 20 levels of single donors were 0.15 eV from measured ones on average, or 50% of their mean depth, and mostly too deep. The tests of the method as it's run here weren't blind: the calculation, and our rules for which values count, were refined after results on those cases had been seen, though nothing was fitted to them. With an earlier build of VASP, no larger supercell and the atoms held, a blind test missed our pass mark on 17 donors, whose depths were 0.19 eV from measured ones on average (79% of the mean depth)."}, "values": {"host_band_gap_eV": 2.01, "stable_charges": [1, 0], "transition_levels": [{"charges": "+1/0", "rests_on": "a hydrogen-like model with r²SCAN's band mass", "above_valence_band_eV": 2.0, "below_conduction_band_eV": 0.02, "kind": "shallow donor"}]}}}, "agreement": "The functionals r²SCAN, HSE06 and DD-RSH-CAM agree that this defect can turn positive (a donor level), and that it is stable at a charge of +1 and 0. A level counts here however deep it is, and needn't dope the crystal. The one level that can be compared is (+1/0): r²SCAN, HSE06 and DD-RSH-CAM make it shallow by the same hydrogen-like model, and differ by 1% of the gap. These results aren't independent: the hybrids start from r²SCAN's structures and spins, or from each other's, and try no other charge, and r²SCAN takes HSE06's band edges.", "formation_energy_from_the_elements_in_mid_gap": {"about": "The guest comes from its element at 0 K, and any atom that it replaces returns to its own, so no compound limits their chemical potentials. The Fermi level is in the middle of HSE06's gap, and each method has its own lowest charge there. The elements have r²SCAN's structures and magnetic orders in each method, but for weak moments and moves worth under 0.05 eV, and any change that r²SCAN found in a larger supercell is added in each. Unless it's noted otherwise, the r²SCAN and rev-vdW-DF2 values are VASP's, shifted by our DFT code's difference from it on single points in r²SCAN. The HSE06 value comes from the same code and supercells as its levels, with no dispersion forces. The rev-vdW-DF2 value comes from single points in VASP on r²SCAN's structures and spins, at each charge within 0.5 eV of the lowest in r²SCAN. HSE06's and rev-vdW-DF2's formation energies haven't been checked against measurements.", "r²SCAN": {"program": "VASP, shifted towards our DFT code", "charge": 1, "energy_eV": 1.34}, "HSE06": {"program": "our DFT code", "charge": 1, "energy_eV": 1.29, "by_charge_with_fermi_level_at_valence_band_top_eV": {"+1": 0.37}}, "rev-vdW-DF2": {"program": "VASP, shifted towards our DFT code", "charge": 1, "energy_eV": 1.2}, "agreement": {"on_the_sign": "they agree", "spread_eV": 0.14, "spread_as_percent_of_the_mean_size": 11}}, "explaining_quantities": {"about": "These are for the first supercell, and the charges that came out stable, except those whose energy is only an estimate. Each functional relaxes from the last one's structure, and stops once it's predicted to gain under 8 meV more (16 in r²SCAN, after its first step), so distances may be a few hundredths of an Å off its own minimum, or still the last one's. One k-point can split bonds that should be equal, by as much as 6% for a soft centre in a narrow gap, and so a splitting of that size doesn't show a real distortion. A guest's move off its site may be false too. Orbitals are Kohn–Sham ones at the supercell's one k-point, which misses the band edges, and count from that functional's own valence-band top with no correction for the cell's charge, so they aren't transition levels. The nearest atoms needn't all be bonded.", "host_band_edges_on_r²SCAN's_structure_with_the_mean_potentials_aligned": {"r²SCAN": {"valence_band_top_eV": 0.0, "conduction_band_bottom_eV": 1.45}, "HSE06": {"valence_band_top_eV": -0.2, "conduction_band_bottom_eV": 1.65}}, "host_static_permittivity_in_r²SCAN_principal_values": [11.8, 11.8, 11.8], "r²SCAN": {"moments_and_shares": "within VASP's atomic spheres", "nearest_atoms_of_the_replaced_atom_Å": {"As": [2.45, 2.45, 2.46, 2.45]}, "by_charge": {"+1": {"no_atom_moved_in_this_functional": true, "nearest_atoms_Å": {"As": [2.39, 2.39, 2.39, 2.4]}, "guest_off_its_site_Å": 0.01, "largest_move_of_a_host_atom_Å": 0.06, "the_cell's_moment_μB": 0, "highest_filled_orbital": {"eV": -0.2, "percent_on_the_guest": 0}, "lowest_empty_orbital": {"eV": 2.04, "percent_on_the_guest": 9}}}}, "HSE06": {"moments_and_shares": "Hirshfeld's and Voronoi's, in our DFT code", "nearest_atoms_of_the_replaced_atom_Å": {"As": [2.45, 2.45, 2.46, 2.45]}, "by_charge": {"+1": {"no_atom_moved_in_this_functional": true, "nearest_atoms_Å": {"As": [2.39, 2.39, 2.39, 2.4]}, "guest_off_its_site_Å": 0.01, "largest_move_of_a_host_atom_Å": 0.06, "the_cell's_moment_μB": 0, "highest_filled_orbital": {"eV": -0.24, "percent_on_the_guest": 1}, "lowest_empty_orbital": {"eV": 2.39, "percent_on_the_guest": 6}}}}, "DD-RSH-CAM": {"moments_and_shares": "Hirshfeld's and Voronoi's, in our DFT code", "nearest_atoms_of_the_replaced_atom_Å": {"As": [2.45, 2.45, 2.45, 2.45]}, "by_charge": {"+1": {"no_atom_moved_in_this_functional": true, "nearest_atoms_Å": {"As": [2.39, 2.39, 2.39, 2.39]}, "guest_off_its_site_Å": 0.01, "largest_move_of_a_host_atom_Å": 0.06, "the_cell's_moment_μB": 0, "highest_filled_orbital": {"eV": -0.23, "percent_on_the_guest": 1}, "lowest_empty_orbital": {"eV": 2.44, "percent_on_the_guest": 7}}}}}, "structure": {"host": {"relaxed_in": "r²SCAN", "relaxed_by": "our DFT code", "cell": {"a": 4.014, "c": 5.669}, "sites": [["Ga", "1a", 0, 0, 0], ["Al", "1c", 0.5, 0.5, 0.5], ["As", "2g", 0, 0.5, 0.2507]], "starting_structure": "an ordered model of a disordered alloy, made by putting other elements into a structure from the Materials Project or the Crystallography Open Database and relaxing it with the learned potential PET-OMat"}, "defect_in_r²SCAN": {"supercell_vectors_Å": [[-4.014, -8.028, -5.669], [4.014, -8.028, 5.669], [-8.028, 4.014, 5.669]], "the_16_nearest_atoms_from_the_guest_by_charge_Å": {"+1": [["As", 0.0, 1.96, 1.37], ["As", -1.96, 0.0, -1.37], ["As", 0.0, -1.96, 1.37], ["As", 1.96, 0.0, -1.38], ["Ga", 2.03, 1.96, 2.83], ["Ga", 1.97, -2.03, -2.82], ["Ga", -1.98, 2.03, -2.83], ["Ga", -1.98, -2.03, -2.83], ["Ga", 2.03, -1.98, 2.83], ["Ga", 1.98, 2.03, -2.83], ["Ga", -2.03, 1.98, 2.83], ["Ga", -2.03, -1.99, 2.83], ["Al", -4.01, 0.01, 0.04], ["Al", 4.02, -0.01, 0.02], ["Al", -0.01, -4.02, -0.03], ["Al", 0.01, 4.02, -0.03]]}}}, "notes": {"on all the methods": ["Charges from +1 to −1 were calculated, in a supercell of 48 atoms whose images lie 10.6 Å apart. There, at one mean-value k-point, away from Γ, VASP relaxed 34 defect structures with PBEsol, and then, with r²SCAN, the best at each charge that the defect held. A relaxation stops, often at its first step in the second functional, once it is predicted to gain under 4 meV more in the first or 8 meV in the second (16 after its first step), and that gain is counted. One that runs out of steps may have up to 50 meV left. The size correction (after Kumagai and Oba) uses a static permittivity of 11.8. Of the structures in PBEsol, 20 began from random distortions, at charges of +1, 0 and −1. Where PBEsol left other forms near the best there, the lowest few were relaxed in r²SCAN too. Last, two in PBEsol began from the best structure of a nearby charge. That stage found no clearly lower state that is counted.", "At a charge of +1, it has 4 As at 2.39 Å, where Al had 4 As at 2.45 Å.", "Only the nearest neighbours are listed, so longer bonds may be left out.", "Every value leaves out spin–orbit coupling, which in r²SCAN narrows the host's gap by 0.10 eV (7%).", "The host was relaxed with its symmetry kept. On a coarser k-mesh that both codes took, VASP's gap with the supercell's PAW files differs from our DFT code's in HSE06 by −0.003 eV (−0.2%), and in DD-RSH-CAM by −0.003 eV (−0.2%).", "DD-RSH-CAM's share of exact exchange comes from the electronic permittivity in r²SCAN, and wasn't made self-consistent. Fitted to the screening in the random-phase approximation on r²SCAN's bands, its inverse range is 1.20 Å⁻¹.", "The search can still miss a lower structure. In 91 settled defects of a random sample, twelve further random starting structures at each charge that they held lowered the least energy at some Fermi level by over 0.1 eV in 11, in r²SCAN's first supercell. The median of those falls was 0.4 eV (17% of the gap), and the largest 1.9 eV. Counting unstable charges too, 27 of 424 states fell by over 0.1 eV. This record's values include no such further random structures.", "To scale any error here, 0.1 eV is 5.4% of this crystal's gap in HSE06. The tests and other runs of ours that the methods' notes cite mostly used earlier builds of the programs."], "on r²SCAN": ["Aligned by the mean electrostatic potential, HSE06's valence-band top lies 0.20 eV below r²SCAN's, and its conduction-band bottom 0.19 eV above r²SCAN's, whose gap is 1.45 eV with the supercell's settings. Unless it is said below, a deep level stays put while those edges move, so its depth changes by that edge's shift.", "With r²SCAN, VASP also relaxed the states that are stable or nearly so in a larger supercell, of 96 atoms whose images lie 13.9 Å apart, and corrected them likewise. That changed their energies by 0.00 eV at +1. In that cell they and the perfect crystal were last relaxed with four k-points in place of one, which by itself changed their energies by up to 0.01 eV. One more state was run in that cell, but at a charge of 0 in a form that isn't r²SCAN's stable one, a carrier that was held in the first cell didn't stay localised there by our test, which can be too strict, so its energy is less sure. The results include those changes, while the structures are the first cell's. Any other charge takes the change of the nearest one that was repeated. Counting from the valence-band top, the first cell alone gave (+1/0) shallow, about 0.017 eV from the conduction-band bottom by a hydrogen-like model.", "The level (+1/0) is shallow: no deeper state of its electron was found by a search that began in PBEsol, and a hydrogen-like model with a calculated band mass of 0.17 free-electron masses binds it by roughly 0.017 eV. No negative state was found to be stable in the gap (though the crossing (+1/−1) lies only 0.14 eV inside the conduction band).", "At a charge of −1 it or the atoms near it can rearrange, but the best such structure that was found misses being stable by 0.31 eV where it comes nearest: it has 3 As at 2.41 Å and 1 Al at 2.83 Å, where Al had 4 As at 2.45 Å (of which 1 As is now 3.65 Å away), and lies 1.4 Å off the site.", "These energies put the crystal 4 meV per atom above its competing phases of other formulas, which is within the functional's error, so it is taken as level with them, which narrows the chemical potentials' range or fixes them.", "With the Fermi level less than 0.59 eV above the valence-band top its energy is below zero, so it would form until it had pushed the Fermi level back.", "The chemical potentials rest on energies at 0 K in r²SCAN, by our DFT code, of the elements, the host and any competing phases, each relaxed within its symmetry and searched for lower magnetic states in small cells. Those phases were picked from lists of known and predicted crystals by earlier calculations and learned potentials' estimates, so one may have been missed. Unmeasured cells that seem to be only the host with a little of the guest weren't counted.", "The formation energy depends only on the difference between the two chemical potentials, and other pairs may give the same.", "The potentials depend on a compound of which our lists have no measured structure. If it isn't really so stable, the defect would usually cost less."], "on HSE06": ["Our DFT code then relaxed the perfect cell and three of the defect's structures in HSE06, on the same lattice. The perfect cell's atoms hardly moved. The valence-band top and the gap of 1.85 eV are HSE06's by our DFT code for the crystal's own cell, whose atoms were relaxed likewise, but on a k-mesh and with its symmetry kept. That hardly changed the gap.", "At each structure's end our DFT code searched for a lower electronic state, with the net spin free. The atoms were held in that search, so it can miss a state that is lower only once they have moved. For the states that count it found none more than 0.03 eV lower.", "With r²SCAN, VASP also relaxed the states that are stable or nearly so in a larger supercell, of 96 atoms whose images lie 13.9 Å apart, and corrected them likewise. That changed their energies by 0.00 eV at +1. In that cell they and the perfect crystal were last relaxed with four k-points in place of one, which by itself changed their energies by up to 0.01 eV. One more state was run in that cell, but at a charge of 0 in a form that isn't r²SCAN's stable one, a carrier that was held in the first cell didn't stay localised there by our test, which can be too strict, so its energy is less sure. HSE06 wasn't run in that cell, and its energies at those charges are given the same changes. Any other charge takes the change of the nearest one that was repeated.", "As the Fermi level rises through the gap, the defect's charge goes from +1 to 0. (+1/0) is shallow: no deeper state of its electron was found, and a hydrogen-like model with a calculated band mass of 0.17 free-electron masses binds it by roughly 0.017 eV. No negative state was found to be stable in the gap (though the crossing (+1/−1) lies only 0.16 eV inside the conduction band).", "Counting from the valence-band top, the study from r²SCAN's energies, in the same gap, has (+1/0) shallow, about 0.017 eV from the conduction-band bottom by a hydrogen-like model.", "At a charge of −1 it can rearrange, but the best such structure that was found misses being stable by 0.34 eV where it comes nearest: it has 3 As at 2.41 Å and 1 Al at 2.83 Å, where Al had 4 As at 2.45 Å (of which 1 As is now 3.59 Å away), and lies 1.4 Å off the site.", "The defect's own relaxation in HSE06 gained 0.00 eV at +1, 0.00 eV at 0 and 0.02 eV at −1.", "A shallow level's depth isn't the hybrid's own, since the model takes the mass and permittivity that the study in r²SCAN used."], "on DD-RSH-CAM": ["Our DFT code then relaxed the perfect cell and three of the defect's structures in DD-RSH-CAM, on the same lattice. The perfect cell's atoms moved by up to 0.01 Å, which gained 0.01 eV, and the defect's structures were given the same moves beforehand. The valence-band top and the gap of 2.01 eV are DD-RSH-CAM's by our DFT code for the crystal's own cell, whose atoms were relaxed likewise, but on a k-mesh and with its symmetry kept. That narrowed the gap by 0.01 eV. DD-RSH-CAM's share of exact exchange falls from 100% at short range to 10% at long range, which is the inverse of the crystal's electronic permittivity, and is half way between at 0.4 Å.", "At each structure's end our DFT code searched for a lower electronic state, with the net spin free. The atoms were held in that search, so it can miss a state that is lower only once they have moved. For the states that count it found none more than 0.03 eV lower.", "With r²SCAN, VASP also relaxed the states that are stable or nearly so in a larger supercell, of 96 atoms whose images lie 13.9 Å apart, and corrected them likewise. That changed their energies by 0.00 eV at +1. In that cell they and the perfect crystal were last relaxed with four k-points in place of one, which by itself changed their energies by up to 0.01 eV. One more state was run in that cell, but at a charge of 0 in a form that isn't r²SCAN's stable one, a carrier that was held in the first cell didn't stay localised there by our test, which can be too strict, so its energy is less sure. DD-RSH-CAM wasn't run in that cell, and its energies at those charges are given the same changes. Any other charge takes the change of the nearest one that was repeated.", "As the Fermi level rises through the gap, the defect's charge goes from +1 to 0. (+1/0) is shallow: no deeper state of its electron was found, and a hydrogen-like model with a calculated band mass of 0.17 free-electron masses binds it by roughly 0.017 eV. No negative state was found to be stable in the gap (though the crossing (+1/−1) lies only 0.04 eV inside the conduction band).", "Counting from the valence-band top, the study from r²SCAN's energies, in HSE06's gap of 1.8 eV, has (+1/0) shallow, about 0.017 eV from the conduction-band bottom by a hydrogen-like model.", "At a charge of −1 it can rearrange, but the best such structure that was found misses being stable by 0.09 eV where it comes nearest: it has 3 As at 2.40 Å and 1 Al at 2.83 Å, where Al had 4 As at 2.45 Å (of which 1 As is now 3.58 Å away), and lies 1.4 Å off the site.", "The defect's own relaxation in DD-RSH-CAM gained 0.00 eV at +1, 0.00 eV at 0 and 0.03 eV at −1.", "A shallow level's depth isn't the hybrid's own, since the model takes the mass and permittivity that the study in r²SCAN used."]}, "run_times": ["HSE06 single point, with a search for lower states, in our DFT code (48 atoms): 100 s on 8 vCPUs (AMD EPYC).", "HSE06 relaxation, with a search for lower states, in our DFT code, 4 runs (48 atoms): 65 to 452 s each on 8 vCPUs (AMD EPYC, Intel Xeon).", "HSE06 band edges of the host in our DFT code (4 atoms): 5 s on 16 vCPUs (AMD EPYC).", "HSE06 relaxation of the host's own cell in our DFT code (4 atoms): 9 s on 8 vCPUs (AMD EPYC).", "HSE06 band edges of the host in our DFT code (4 atoms): 15 s on 8 vCPUs (Intel Xeon).", "DD-RSH-CAM single point, with a search for lower states, in our DFT code (48 atoms): 183 s on 8 vCPUs (AMD EPYC).", "DD-RSH-CAM relaxation, with a search for lower states, in our DFT code, 4 runs (48 atoms): 120 to 741 s each on 8 vCPUs (AMD EPYC).", "DD-RSH-CAM band edges of the host in our DFT code (4 atoms): 6 s on 16 vCPUs (AMD EPYC).", "DD-RSH-CAM relaxation of the host's own cell in our DFT code (4 atoms): 11 s on 8 vCPUs (AMD EPYC).", "DD-RSH-CAM band edges of the host in our DFT code (4 atoms): 22 s on 8 vCPUs (Intel Xeon).", "HSE06 single point of a reference in our DFT code, 2 runs (1 to 2 atoms): 7 to 11 s each on 8 vCPUs (AMD EPYC).", "r²SCAN single point, with a search for lower states, in our DFT code, 2 runs (48 atoms): 27 to 91 s each on 8 vCPUs (AMD EPYC, Intel Xeon).", "r²SCAN single point of a reference in our DFT code, 2 runs (1 to 2 atoms): 2 s each on 8 vCPUs (AMD EPYC)."]}